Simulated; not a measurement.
{"step": "Al(CH3)3F* + MoOF3* → Al(CH3)2F* + MoO(CH3)F3*", "face": "Mo(110)", "about": "Part of a network of reactions for the thermal atomic layer deposition of Mo on itself. The slab was cut from the crystal at rev-vdW-DF2's lattice (a = 3.149 Å), and is 6.7 Å thick, with its lowest 50% of atoms held. In rev-vdW-DF2's tests of this slab with Cl, CO and an adatom, a finer k-mesh than the energies' moved an energy of adsorption by up to 0.03 eV (1.5%), a wider cell (where the site was the same) by 0.02 eV (0.8%), and more held layers by 0.02 eV (0.9%), where the percentages are of those energies' mean size. ", "method": "Plane-wave PAW DFT in our DFT code. rev-vdW-DF2 made the structures and vibrations, from starts that learned potentials proposed, and r²SCAN+rVV10, optB88-vdW and RPBE are single points on those structures. optB88-vdW is close kin to rev-vdW-DF2, so their agreement shows little, and RPBE has no dispersion, so it binds large fragments too weakly. A star marks what is adsorbed. Each fragment is alone in its cell on a clean face, where a film that grows is crowded and rough. Energies are electronic, with no zero-point energy unless they say so. The slab is Mo100, with its lowest 50 atoms held, in a cell of 1.75 nm² by 22.5 Å, with a dipole correction. Its k-mesh is 2×2 shifted for structures and 3×3 for energies, which are extrapolated from a Gaussian smearing of 0.2 eV. Each energy had a search for lower electronic states. rev-vdW-DF2's also tested for a magnet, and the other methods have spin only where it found one. Wavenumbers are with the slab held still, so by the reduced mass the stretch of a bond to one of its atoms is too low, by up to about half where that atom is much the lighter. Reactants and products are each at their lowest found, and apart, from runs that aren't among those timed here. Atoms count as bonded within 1.22 times the sum of their covalent radii plus 0.1 Å, and hollows of different stacking aren't told apart.", "search": "The learned potential PET-MAD began 36 scans and 80 guesses with the bonds half made, and refined the lowest. Another learned potential climbed from 32 copies of the lowest tops. DFT tried 2 of the lowest paths, and a lower one may exist. Moves between sites and conformers are taken to be faster than the step. One calculator jumped between all these structures, which is the likely cause of any warning on its trajectory's energy.", "known_errors": ["Against 15 barriers of small molecules on Ru, Rh, Ir and NiAl, derived from measurements (three are those of functionals that match molecular beams, one of them RPBE), the mean absolute error was 0.41 eV (46% of the mean size) in rev-vdW-DF2, 0.50 (55%) in r²SCAN+rVV10, 0.35 (39%) in optB88-vdW and 0.16 (18%) in RPBE. On average rev-vdW-DF2 put the 7 from the gas 0.56 eV (77%) too low, the 5 splittings on the surface 0.29 eV (31%) too low and the 3 recombinations 0.28 eV (22%) too high. In rev-vdW-DF2, 29 differences between them of over 0.2 eV (0.87 on average) were 58% off, and 86% had the right sign. So rev-vdW-DF2 missed our pass mark (0.2 eV and 25%, with differences under 50% off and 85% right in sign). RPBE met it. Trends between faces are barely tested. No measured case had a halogen, a precursor or a large ligand, or was on Mo or a silicide.", "In all 26 whole reactions that were checked against tabulated enthalpies (of metal halides, carbonyls and RuO₄), all four methods put the way from the gaseous precursor to the film too far uphill, by a mean 1.6 to 1.9 eV a molecule (47% to 57% of the mean size). Their spread doesn't show this error, and how it's shared among the steps is unknown.", "A random 162 steps were searched again on PET-MAD alone, about three times as hard and from another seed. In rev-vdW-DF2 its top was over 0.1 eV lower (about 14% of a typical barrier) in 24, and that much higher in 11. Only 10 of the lower ones were converged saddles that lead to the products, and those were at most 0.5 eV lower.", "As a test of the program alone, VASP made r²SCAN+rVV10 single points on the same structures for 1099 steps of smaller fragments without spin. Its barriers differed from our DFT code's by a mean 0.004 eV (0.6% of their mean size), and by at most 0.03."], "outcome": "On the lowest proposed path DFT couldn't converge this step's saddle, so the barrier is only an estimate, which may be too high or too low. The top is no stationary point: DFT relaxed it with its reacting coordinates held where PET-MAD's path was highest, and with springs on any other bond within the adsorbate that was about to part. ", "reaction_energy_eV": {"rev-vdW-DF2": -0.39, "r²SCAN+rVV10": -0.44, "optB88-vdW": -0.36, "RPBE": -0.16, "range": "0.28 eV, 83% of their mean size (0.08 eV without RPBE)", "signs": "agree"}, "in_rev-vdW-DF2": {"apart": {"Al(CH3)3F*": "Al to 3 Mo; C to 1 Mo (×2); H to 1 Mo (×2); F to 1 Mo", "MoOF3*": "Mo to 4 Mo; F to 1 Mo (×2); O to 1 Mo", "Al(CH3)2F*": "Al to 3 Mo; C to 1 Mo; F to 1 Mo", "MoO(CH3)F3*": "Mo to 4 Mo; C to 1 Mo; H to 1 Mo; F to 1 Mo (×2); O to 3 Mo"}, "at_the_top": {"bonds_to_the_slab_Å": {"Al1–Mo(s)": [2.67, 2.72, 2.79], "C2–Mo(s)": [2.33], "C6–Mo(s)": [2.33, 2.5, 2.54], "H8–Mo(s)": [2.05], "H9–Mo(s)": [2.17], "C10–Mo(s)": [2.59], "Mo15–Mo(s)": [2.49, 2.62, 3.09, 3.39], "F16–Mo(s)": [2.05], "F18–Mo(s)": [2.33], "O19–Mo(s)": [2.02, 2.12, 2.16]}, "own_bonds_Å": {"C2–H4": 1.14, "Al1–C6": 2.42, "C6–H8": 1.16, "C6–H9": 1.14, "Al1–C10": 2.04, "Al1–F14": 1.68, "C2–Mo15": 2.42, "Mo15–F16": 2.29, "Mo15–F17": 1.89, "Mo15–F18": 2.05, "Mo15–O19": 2.09}, "bader_charge_e": -2.46, "bader_charges_e": {"Al1": 1.75, "C2": -0.42, "C6": -0.63, "C10": -0.74, "F14": -0.88, "Mo15": 1.48, "F16": -0.69, "F17": -0.61, "F18": -0.68, "O19": -1.11}, "work_function_eV": {"clean": 4.84, "with_it": 5.04}, "d_band_centre_of_the_bonded_atoms_when_clean_eV": -0.2, "largest_move_of_a_slab_atom_Å": 0.2, "wavenumbers_cm-1": "175i 62 71 74 88 112 114 124 136 145 152 155 182 198 199 223 236 249 250 253 278 342 357 380 382 387 398 412 445 494 518 545 572 608 624 630 649 761 786 1169 1177 1186 1290 1316 1355 1372 1385 1470 2348 2457 2523 2697 2791 2826 2924 2927 2995"}}, "notes": ["Whatever has over nine atoms other than H is in a wider cell than the rest. Each energy is taken against its own cell's clean slab.", "Past the top further bonds part, to give MoO(CH3)F2* + Al(CH3)F* + CH3* + F*, so the path doesn't end at the equation's products, and any backward rate follows only from detailed balance."], "doubts": ["Some of these results are doubtful; see the notes after them."], "notes_on_the_results": {"doubts": ["Al(CH3)2F* has a pose 0.16 eV lower in rev-vdW-DF2 that counts as broken, though its Al–C distance is only 2.73 Å, so its energy depends on where a bond is taken to end.", "The minimum just before the top, with the reactants side by side, lies 0.26 eV below them apart, so the barrier from there is that much higher."]}, "run_times": ["a search for a fragment's poses with the learned potential PET-MAD (114 atoms): 670 s on 16 vCPUs (AMD EPYC).", "a search for a step's saddles with the learned potential PET-MAD (119 atoms): 4,499 s on 16 vCPUs (AMD EPYC).", "rev-vdW-DF2 search for a saddle and its ends in our DFT code, with the learned potential PET-MAD choosing the steps (119 atoms): 9,327 s on 16 vCPUs (Intel Xeon).", "rev-vdW-DF2 relaxation of a slab in our DFT code (100 atoms): 112 s on 16 vCPUs (AMD EPYC).", "rev-vdW-DF2 single point on a slab in our DFT code, with a search for lower electronic states, 2 runs (100 atoms): 68 to 989 s each on 16 vCPUs (AMD EPYC).", "r²SCAN+rVV10 single point on a slab in our DFT code, with a search for lower electronic states, 2 runs (100 to 119 atoms): 302 to 467 s each on 16 vCPUs (AMD EPYC).", "optB88-vdW single point on a slab in our DFT code, with a search for lower electronic states, 2 runs (100 to 119 atoms): 142 to 147 s each on 16 vCPUs (AMD EPYC).", "RPBE single point on a slab in our DFT code, with a search for lower electronic states, 2 runs (100 to 119 atoms): 85 to 328 s each on 16 vCPUs (AMD EPYC, Intel Xeon).", "searches for saddles and their ends with a learned potential, and not DFT (119 atoms): 23 s on one shared H100.", "a run of our DFT code that needed more memory (119 atoms): 497 s on 16 vCPUs (AMD EPYC).", "rev-vdW-DF2 single point on a slab in our DFT code, with a search for lower electronic states (119 atoms): 744 s on 32 vCPUs (Intel Xeon).", "rev-vdW-DF2 force constants of an adsorbate by finite differences in our DFT code, 4 runs (119 atoms): 1,062 to 2,262 s each on 16 vCPUs (AMD EPYC, Intel Xeon)."]}